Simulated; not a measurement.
{"formula": "Bi2Te2S", "space_group": "R3m", "property": "second-order optical susceptibility", "method": {"name": "r²SCAN perturbation theory to third order, for the electrons at low frequency with the ions held, on the structure from r²SCAN+rVV10", "program": "The DFT code, with our own scripts for the figures over directions", "known_error": "In our tests on CdTe, ZnGeP₂, GaAs and ZnO, whose gaps in r²SCAN are under 1.5 eV, the largest entries were 1.2, 1.2, 1.35 and 3.2 times those measured with infrared light (ZnO's by Zu et al., arXiv:2304.14532), and a smaller entry was far rougher."}, "notes": ["The response has local fields but no excitons, and keeps r²SCAN's own gap, which is about 1.1 eV on its k-mesh, though a mesh can miss the band edges.", "d is half of χ⁽²⁾, in Voigt's notation with x along a and z along c. Symmetry, and Kleinman's at low frequency, gives the entries that aren't listed, and all change sign in the inverted crystal.", "A powder's d is Kurtz and Perry's root mean square over orientations, which ignores phase matching. The largest d is a size, without its sign.", "Where a cation has a lone pair, as Pb, Bi and Sn can, r²SCAN can greatly overstate the polar distortion, as it did in PbTiO₃ and Sn₂P₂S₆.", "The tests that give the known error had no compound of Bi.", "The remaining notes are on the crystal's structure and ground state.", "Without spin–orbit coupling, the gap in r²SCAN+rVV10 of a compound of Pb, Bi or Po can be far wider than the real one, as it is in PbTe and Bi₂Te₃.", "With spin–orbit coupling a gap in r²SCAN+rVV10 is usually too narrow, so it needn't be nearer the real one than the gap without."], "caution": "Some of these results are doubtful; see the notes after them.", "values": {"powder_d_pm_per_V": 265, "largest_d_with_pump_and_harmonic_polarised_alike_pm_per_V": 387, "light_polarised_for_that_d": "at θ = 66° from z and φ = −30° from x", "d_pm_per_V": {"d22": 275, "d31": 167, "d33": 117}, "refractive_indices_for_light_polarised": {"across c": 4.758, "along c": 3.703}, "miller_ratio_pm_per_V": 0.041}, "structure": {"cell": {"a": 4.272, "c": 30.088}, "sites": [["Bi", "3a", 0, 0, 0], ["Bi", "3a", 0, 0, 0.1934], ["Te", "3a", 0, 0, 0.3917], ["Te", "3a", 0, 0, 0.5951], ["S", "3a", 0, 0, 0.8171]], "relaxed_in": "r²SCAN+rVV10", "starting_structure": "a calculated one from the Alexandria database"}, "ground_state": {"method": "r²SCAN+rVV10", "program": "dft", "energy_above_hull_meV_per_atom": 51, "magnetic_order": "none"}, "notes_on_the_results": {"notes": ["Miller's ratio is the powder's d over the cube of the mean linear susceptibility. The run bounds its own numerical error at 1.13 pm/V in an entry of d.", "Spin–orbit coupling, which this response leaves out, closes the crystal's calculated gap, and if it closes the real one these values don't hold.", "The remaining notes are on the crystal's structure and ground state.", "The crystal lies 51 meV per atom above another structure of this formula, a measured one (COD 9012420) in space group R-3m."]}, "run_times": {"this_property": ["r²SCAN DFPT Raman tensors and χ⁽²⁾ with their ground state (5 atoms, 64 k-points, 675-point k-mesh for the density and further k-points of its own for the field's response): 3.7 min on 16 vCPUs (AMD EPYC)."]}}